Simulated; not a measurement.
{"material": "an amorphous solid of 12.5% H, 87.5% Si by atoms, at 2.4 g/cm³", "nominal_atomic_percent": {"H": 12.5, "Si": 87.5}, "how_its_cells_were_made": "Learned potentials (NEPs) cooled 6 melts of about 112 atoms (starting temperature 1900 to 2000 K) at 4.4 to 280 K/ps, at the stated density. Of several coolings of each, the amorphous one of lowest energy was annealed by the learned potential PET-MAD. The amorphous ones were 4 from NEP89 and 2 from the NEP fitted to PBEsol. VASP, in r²SCAN+rVV10 without spin, then relaxed each glass's atoms at 0 K. Springs hindered gas molecules from forming while it was hot. The density is an input. So fast a quench leaves far more dangling bonds than a real film has, and the composition may really crystallise or unmix.", "cell": "Number 5 of 6. One cell's values scatter about the glass's.", "atoms_in_the_cell": {"H": 14, "Si": 98}, "structure": {"method": "A learned potential's quench, last relaxed in r²SCAN+rVV10 by our DFT code.", "cubic_cell_side_angstrom": 12.416, "positions_angstrom": {"H": [[4.74, 0.36, 6.42], [2.71, 9.23, 6.33], [5.08, 7.39, 5.81], [1.58, 6.0, 9.62], [2.93, 7.1, 8.15], [3.03, 10.46, 11.66], [9.37, 6.24, 11.84], [2.89, 8.8, 9.46], [6.83, 10.83, 8.54], [5.03, 9.28, 10.4], [4.35, 1.12, 4.03], [4.09, 6.07, 2.45], [11.19, 5.46, 4.47], [4.56, 5.59, 8.42]], "Si": [[10.27, 5.79, 10.72], [0.23, 5.8, 4.57], [1.16, 10.54, 9.76], [2.03, 11.51, 2.66], [7.73, 8.78, 6.54], [8.15, 10.16, 8.29], [6.14, 11.19, 11.41], [1.08, 4.37, 7.41], [7.55, 2.18, 10.85], [6.81, 5.83, 11.62], [12.09, 11.16, 8.05], [0.81, 2.08, 4.32], [8.73, 1.05, 7.49], [4.6, 5.12, 11.74], [4.3, 3.68, 9.89], [11.18, 4.72, 7.51], [10.38, 3.68, 2.69], [8.92, 3.7, 4.59], [1.2, 5.96, 2.48], [0.59, 7.44, 6.14], [5.08, 12.31, 9.66], [8.16, 5.65, 5.52], [2.2, 3.29, 9.08], [9.49, 7.51, 5.76], [10.72, 7.75, 9.53], [4.25, 10.52, 0.13], [4.9, 3.28, 5.9], [8.51, 8.43, 9.71], [1.16, 2.66, 0.95], [4.59, 1.7, 0.59], [10.55, 8.59, 3.93], [7.6, 3.91, 0.15], [6.61, 0.79, 0.03], [8.52, 12.29, 5.46], [4.02, 8.19, 10.22], [3.89, 1.56, 10.84], [9.17, 11.41, 1.71], [0.21, 11.06, 1.26], [8.61, 9.77, 3.21], [4.23, 8.74, 3.51], [7.28, 0.9, 3.78], [2.31, 1.19, 8.03], [3.17, 11.43, 8.6], [3.59, 1.26, 6.05], [2.05, 9.23, 3.11], [0.31, 9.14, 4.66], [6.7, 7.78, 0.47], [7.67, 9.43, 11.59], [9.91, 2.95, 6.5], [9.89, 11.67, 8.57], [1.66, 1.34, 11.58], [10.78, 12.1, 4.85], [9.45, 2.76, 0.83], [9.71, 10.2, 12.3], [2.4, 3.98, 2.32], [1.27, 6.59, 10.97], [5.84, 3.39, 8.07], [5.49, 8.22, 6.98], [8.12, 7.69, 2.25], [6.74, 1.39, 8.76], [0.31, 11.9, 11.46], [4.57, 8.49, 1.18], [12.39, 1.05, 7.94], [0.24, 11.11, 5.8], [10.45, 7.41, 1.88], [3.27, 7.04, 12.09], [0.49, 3.17, 10.69], [7.74, 4.81, 7.84], [4.44, 3.91, 1.3], [6.69, 3.03, 4.29], [1.49, 7.95, 1.26], [3.92, 10.0, 6.79], [11.08, 7.03, 7.34], [11.1, 2.35, 9.52], [9.78, 1.58, 11.25], [5.03, 10.52, 4.79], [2.35, 6.3, 7.05], [3.61, 5.18, 5.41], [11.69, 8.97, 0.48], [11.59, 1.61, 5.85], [6.49, 4.2, 2.29], [7.33, 6.46, 9.44], [11.92, 1.99, 2.42], [1.59, 4.03, 5.14], [5.19, 6.88, 8.79], [6.92, 6.17, 3.58], [10.43, 11.85, 10.88], [3.92, 12.21, 1.62], [11.12, 12.23, 2.56], [8.15, 1.01, 1.67], [12.17, 5.05, 11.84], [4.62, 6.52, 3.78], [5.18, 12.39, 3.5], [11.55, 5.39, 1.65], [0.13, 8.59, 10.69], [1.9, 0.1, 4.8], [7.32, 10.37, 5.01], [9.64, 4.19, 9.15]]}}, "density": {"method": "It's an input.", "g_per_cm3": 2.4}, "pressure": {"method": "The static pressure at that density, in r²SCAN+rVV10 by our DFT code.", "known_error": "It was within 1.5 GPa of VASP's in 19 films. It depends on the quench, and isn't a prediction of a deposited film's stress.", "gpa": 5.2}, "thermal_conductivity": {"method": "Calculated by the harmonic theory of Allen and Feldman, in r²SCAN+rVV10 without spin, by our plane-wave PAW DFT code. That relaxed the cell's atoms again at its volume, to 0.003 eV/Å, and found its force constants by perturbation theory, at 500 eV and the k-point (¼, ¼, ¼). They were interpolated to 4×4×4 wavevectors, with the long-ranged forces of the Born charges. A mode's diffusivity sums its couplings to the others by the heat flux, and we gave that sum's delta function a Gaussian's standard deviation of 1.1 meV, which is four spacings of the lower half of the modes. The modes have Bose–Einstein statistics, and the structure is frozen at every temperature. Anharmonicity, the long free paths of sound waves, any electrons' heat and a film's interfaces are left out.", "known_error": "It failed its check, and can read far too low. For 17 films of silicon nitride, silicon and carbon at room temperature, it gave a median 0.7 of the measured value, and 0.4 to 1.0 for eight in ten. It told them apart no better than one constant does. Hydrogenated silicon came out at a third of the measured value, and a bulk diamond-like carbon at under a tenth. Three carbon films read 0.8 to 1.5 at room temperature, and 0.4 to 0.9 at 100 K.", "cautions": ["Some of these results are doubtful; see the notes after them."], "at_300_k_w_per_m_k": 0.712, "along_x_y_and_z_at_300_k_w_per_m_k": [0.735, 0.671, 0.731], "by_temperature_w_per_m_k": {"100 K": 0.425, "150 K": 0.558, "200 K": 0.635, "250 K": 0.682, "300 K": 0.712, "400 K": 0.745, "500 K": 0.762, "600 K": 0.772}, "notes_on_the_results": {"cautions": ["In this cell, halving or doubling the Gaussian changes the value at 100 K by 14%."]}}, "dielectric_response": {"method": "Perturbation theory in r²SCAN+rVV10 by our DFT code, on a shifted 2×2×2 mesh, with the ions' part from the harmonic modes at Γ. One soft mode can dominate that part in a cell.", "known_error": "These weren't checked against measurements, and defect levels in a quenched cell's gap can inflate them. In 16 cells the electronic constant was a median 7% above that of a method in VASP, and the static one 11%.", "electronic_dielectric_constant": 19.2, "static_dielectric_constant": 20.6, "mean_born_charges_e": {"H": -0.76, "Si": 0.11}}, "run_times": ["r²SCAN+rVV10 relaxation, perturbation theory with a field and Allen–Feldman sums in our DFT code (112 atoms): 1,726 s on 16 vCPUs (AMD EPYC)."]}